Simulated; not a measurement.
{"formula": "K3CeBr7", "space_group": "Cm", "property": "effective masses", "method": {"name": "r²SCAN+rVV10 without spin–orbit coupling or phonons, as the bare bands' conductivity masses, averaged over each edge's carriers at 300 K", "program": "The DFT code and BoltzTraP2 26.3.1"}, "notes": ["A carrier's mass is the harmonic mean over directions.", "The distance to the next band is the least at one k-point, among the states within 0.1 eV of the edge.", "A density-of-states mass gives the effective density of states at 300 K, and can lie under the conductivity mass where a band isn't parabolic.", "Values are capped at 50 mₑ. A heavier mass is only rough, and the interpolation's noise can make it far too light.", "Coordinates of k are in the reciprocal axes of the conventional cell.", "The remaining notes are on the crystal's structure and ground state.", "r²SCAN leaves the 4f electron of trivalent Ce at the Fermi level, which can make an insulator a metal. A partly filled 4f shell has several states in r²SCAN, and a calculation can end in one that is up to 0.1 eV per atom above the lowest."], "caution": "Some of these results are doubtful; see the notes after them.", "values": {"electron_mass_mₑ": "over 50", "electron_masses_by_direction_mₑ": {"at 5° from the normal to the ab plane": "over 50", "along b": "over 50", "at 5° from a": "over 50"}, "electron_density_of_states_mass_mₑ": 31, "effective_density_of_conduction_states_at_300_K_per_cm3": 4.2e+21, "conduction_bottom_at": "zone-boundary point k = (0, 0, 0.5)", "distance_to_the_next_conduction_band_eV": 0.04, "hole_mass_mₑ": 2.2, "hole_masses_by_direction_mₑ": {"at 5° from the normal to the ab plane": 0.86, "along b": 5.7, "at 5° from a": "over 50"}, "hole_density_of_states_mass_mₑ": 4.6, "effective_density_of_valence_states_at_300_K_per_cm3": 2.5e+20, "valence_top_at": "zone-boundary point k = (0, 0, 0.5)", "distance_to_the_next_valence_band_eV": 0.45}, "structure": {"cell": {"a": 11.169, "b": 10.112, "c": 8.549, "beta": 126.24}, "sites": [["K", "2a", 0, 0, 0], ["K", "4b", 0.0098, 0.2832, 0.6044], ["Ce", "2a", 0.5613, 0, 0.1585], ["Br", "2a", 0.3613, 0, 0.258], ["Br", "2a", 0.7068, 0, 0.9779], ["Br", "2a", 0.8708, 0, 0.5294], ["Br", "4b", 0.1233, 0.2388, 0.325], ["Br", "4b", 0.3618, 0.1773, 0.8448]], "relaxed_in": "r²SCAN+rVV10", "starting_structure": "a calculated one from the Alexandria database"}, "ground_state": {"method": "r²SCAN+rVV10", "program": "dft", "energy_above_hull_meV_per_atom": 58, "magnetic_order": "none"}, "notes_on_the_results": {"notes": ["Electrons, whose edge lies at the zone-boundary point k = (0, 0, 0.5): 240 mₑ at 5° from the normal to the ab plane, 400 along b and 3000 at 5° from a, with a harmonic mean of 430. Their density-of-states mass, with all bands and valleys, is 30.5 mₑ. At the edge's own wavevector, the next band lies 0.09 eV higher. Among the states within 0.1 eV of the edge, that vertical distance falls to about 0.04 eV.", "Holes, whose edge lies at the zone-boundary point k = (0, 0, 0.5): 0.86 mₑ at 5° from the normal to the ab plane, 5.67 along b and 74 at 5° from a, with a harmonic mean of 2.21. Their density-of-states mass, with all bands and valleys, is 4.62 mₑ. At the edge's own wavevector, the next band lies 0.61 eV lower. Among the states within 0.1 eV of the edge, that vertical distance falls to about 0.45 eV.", "The gap of these bands, 0.60 eV, is well under HSE06's with spin–orbit coupling, 1.45, so their edges may be other states than the real ones, or have other shapes.", "The conduction band may be cerium's 4f, which r²SCAN misplaces.", "The remaining notes are on the crystal's structure and ground state.", "At its size, the gap in r²SCAN+rVV10 is typically 20 to 40% too narrow, by our tests, and can be under half the real one.", "Its Ce comes out tetravalent, with no moment, which is doubtful in a compound without N, O, F or Cl: in our tests Ce was trivalent in all 30 such compounds that had a gap and a measured structure, though most of their formulas ask for that. So the real crystal, if it exists, may have moments on Ce, and then a narrower gap or none, whatever the method's usual error."], "on_the_method": {"known_error": "We have no test on bands as narrow as its electrons', whose masses depend strongly on the functional, and whose real carriers often hop as small polarons."}}, "run_times": {"this_property": ["r²SCAN+rVV10 single point with band energies, 5 runs (11 atoms, 60 k-points): from 16 s (bands at 44 k-points) to 50 s (bands at 320 k-points) on 16 vCPUs (Intel Xeon), summing to 2.7 min.", "r²SCAN+rVV10 single point with band energies (11 atoms, 60 k-points, bands at 1 k-point): 35 s on 4 vCPUs (Intel Xeon).", "BoltzTraP2, band interpolation and Boltzmann transport (11 atoms, 9 bands, 557 irreducible k-points): 6 s on 4 vCPUs (AMD EPYC).", "Together these used 46 vCPU-minutes."]}}